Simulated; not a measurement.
{"formula": "SrMgAl", "space_group": "Imm2", "property": "relaxed structure and formation energy", "method": {"name": "r²SCAN", "program": "dft", "known_error": "On alloys and other crystals with few anions or none in our tests, it missed measured formation enthalpies by 0.05 eV per atom and volumes by 1.5% on average. Its competing phases and elements may have used any of our builds. Put on one zero, their energies agreed within 0.13 meV per atom in nine of ten, but about one magnetic run in fifty ended in another state."}, "notes": ["A learned potential took the relaxation's first steps, and DFT finished it. No distortion of lower symmetry was looked for, except any that an order of spins or orbitals brings, so the crystal may be unstable against one.", "The hull is built from a list of measured and predicted phases of these elements, in the same method. Most of those were relaxed by a learned potential and then loosely by DFT, which in a few left the potential's cell as it was.", "The states at the Fermi level are averaged over about 0.1 eV.", "A label such as Sr1 counts that element's sites, in the structure's order.", "The formation energy is relative to fcc Sr (ferromagnetic in r²SCAN, unlike the real metal; the moments lower that metal by about 8 meV per Sr atom), hcp Mg and fcc Al."], "caution": "Some of these results are doubtful; see the notes after them.", "values": {"formation_energy_eV_per_atom": -0.155, "energy_above_hull_meV_per_atom": 50, "cohesive_energy_eV_per_atom": 2.52, "band_gap_eV": 0.0, "states_at_fermi_level_per_eV_per_atom": 0.46, "unenhanced_sommerfeld_coefficient_mJ_per_K2_per_mol_of_atoms": 1.08, "density_g_per_cm3": 2.68, "volume_Å3_per_atom": 28.72, "magnetic_order": "ferromagnetic", "kind_of_order_is_decided_in_this_method": false, "net_moment_μB_per_formula_unit": 0.16, "dimensions_of_bonding": 3, "is_polar": true, "nearest_neighbours_Å": {"Al–Al": 2.86, "Mg–Al": 2.92, "Sr–Al": 3.42, "Sr–Mg": 3.47}, "neighbours": {"Sr1": "6 Al (4 at 3.42 and 2 at 3.56 Å), 6 Mg (4 at 3.59 and 2 at 3.66 Å) and 2 Sr at 4.05 Å", "Sr2": "6 Mg at 3.47 Å, 6 Al (2 at 3.50 and 4 at 3.75 Å) and 2 Sr at 4.05 Å", "Mg": "3 Al (2 at 2.92 and 1 at 2.98 Å), 1 Mg at 3.26 Å and 6 Sr (3 at 3.47, 2 at 3.59 and 1 at 3.66 Å)", "Al": "1 Al at 2.86 Å, 3 Mg (2 at 2.92 and 1 at 2.98 Å) and 6 Sr at 3.42 to 3.75 Å"}, "lowest_mixture_of_other_formulas": [{"formula": "SrAl2", "space_group": "Imma", "share_of_atoms": 0.5, "formation_energy_eV_per_atom": -0.3, "structure_is_from": "the Materials Project"}, {"formula": "SrMg2", "space_group": "P6_3/mmc", "share_of_atoms": 0.5, "formation_energy_eV_per_atom": -0.111, "structure_is_from": "the Materials Project"}], "energy_above_that_mixture_meV_per_atom": 50}, "structure": {"cell": {"a": 5.039, "b": 7.972, "c": 8.578}, "sites": [["Sr", "2a", 0, 0, 0], ["Sr", "2b", 0, 0.5, 0.0844], ["Mg", "4d", 0, 0.2047, 0.382], ["Al", "4d", 0, 0.3209, 0.7121]], "relaxed_in": "r²SCAN", "before_relaxation": {"source": "a calculated one from the Alexandria database", "space_group": "Imm2", "cell": {"a": 5.064, "b": 7.95, "c": 8.555}, "sites": [["Sr", "2a", 0, 0, 0], ["Sr", "2b", 0, 0.5, 0.0853], ["Mg", "4d", 0, 0.2036, 0.3819], ["Al", "4d", 0, 0.3204, 0.7118]]}}, "notes_on_the_results": {"notes": ["Another structure of this formula, one from Alexandria in space group Imma, lies 15 meV per atom below the crystal. That structure has a formation energy of −0.170 eV per atom and 26.9 Å³ per atom, and is listed with 6 atoms in its primitive cell. On its own mesh of k-points, that structure's gap is zero in r²SCAN.", "The magnetic order is undecided, since no order with opposed spins was tried. DFT often gives a metal weak moments that the real one lacks, so this one's may not be real."]}, "run_times": {"relaxation_and_ground_state": ["The learned potential PET-MAD, first guess at the structure, which DFT may not use (6 atoms): 7 s on 4 vCPUs (AMD EPYC).", "r²SCAN single point, 5 runs (6 atoms): from 5 s (180 k-points, light settings) to 16 s (180 k-points, spin-polarised, light settings) on 4 vCPUs, summing to 60 s.", "r²SCAN single point (6 atoms, 576 k-points, spin-polarised): 20 s on 16 vCPUs (Intel Xeon).", "r²SCAN relaxation, 2 runs (6 atoms, 4 steps): 9 s (256 k-points, spin-polarised) and 20 s (576 k-points) on 16 vCPUs.", "r²SCAN single point with band energies (6 atoms, 576 k-points, bands at 228 k-points, spin-polarised): 24 s on 16 vCPUs (Intel Xeon).", "Together these used 24 vCPU-minutes."]}}